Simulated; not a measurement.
{"formula": "C10H12IN5O3", "space_group": "P2_1", "property": "electric field gradients and quadrupole couplings", "method": {"name": "r²SCAN+rVV10", "program": "dft", "known_error": "In our tests on 74 crystals, 83 quadrupole couplings of various elements lay typically 10% from the measured ones, and within 25% four times in five, though small ones can be far off."}, "notes": ["The gradients are for atoms at rest. Vzz is the tensor's principal value of largest size. A coupling is the size of eQVzz/h, for the isotope's tabulated quadrupole moment Q (Stone, IAEA, INDC(NDS)-0833, 2021). A site's number counts its element's sites in the structure's order.", "Spin–orbit coupling is left out, which can move the gradients at and beside I. In our tests it moved some heavy elements' by next to nothing, and Bi's in Bi₂Se₃ by over half.", "Our tests had no ²H, and no ¹⁴N in a molecule. Where water or a CH₃, NH₃ or NH₄ group turns, a measured coupling is an average, and can be far smaller.", "The remaining notes are on the crystal's structure and ground state.", "In a crystal of molecules, the gap in r²SCAN+rVV10 was typically 35 to 45% narrower than by G₀W₀ in our tests."], "caution": "Some of these results are doubtful; see the notes after them.", "values": {"sites": {"C1": {"Vzz_1e21_V_per_m2": -3.93, "asymmetry": 0.71}, "C2": {"Vzz_1e21_V_per_m2": 3.51, "asymmetry": 0.18}, "C3": {"Vzz_1e21_V_per_m2": -0.96, "asymmetry": 0.97}, "C4": {"Vzz_1e21_V_per_m2": 3.97, "asymmetry": 0.14}, "C5": {"Vzz_1e21_V_per_m2": 3.18, "asymmetry": 0.41}, "C6": {"Vzz_1e21_V_per_m2": -1.97, "asymmetry": 0.57}, "C7": {"Vzz_1e21_V_per_m2": -1.22, "asymmetry": 0.15}, "C8": {"Vzz_1e21_V_per_m2": -0.45, "asymmetry": 0.89}, "C9": {"Vzz_1e21_V_per_m2": 3.16, "asymmetry": 0.78}, "C10": {"Vzz_1e21_V_per_m2": 2.99, "asymmetry": 0.39}, "H1": {"Vzz_1e21_V_per_m2": 2.62, "asymmetry": 0.05, "isotope": "2H", "quadrupole_coupling_size_MHz": 0.181, "highest_NQR_line_MHz": 0.138}, "H2": {"Vzz_1e21_V_per_m2": 2.87, "asymmetry": 0.02, "isotope": "2H", "quadrupole_coupling_size_MHz": 0.198, "highest_NQR_line_MHz": 0.15}, "H3": {"Vzz_1e21_V_per_m2": 2.63, "asymmetry": 0.08, "isotope": "2H", "quadrupole_coupling_size_MHz": 0.182, "highest_NQR_line_MHz": 0.14}, "H4": {"Vzz_1e21_V_per_m2": 2.54, "asymmetry": 0.06, "isotope": "2H", "quadrupole_coupling_size_MHz": 0.175, "highest_NQR_line_MHz": 0.134}, "H5": {"Vzz_1e21_V_per_m2": 2.67, "asymmetry": 0.06, "isotope": "2H", "quadrupole_coupling_size_MHz": 0.185, "highest_NQR_line_MHz": 0.141}, "H6": {"Vzz_1e21_V_per_m2": 3.17, "asymmetry": 0.18, "isotope": "2H", "quadrupole_coupling_size_MHz": 0.219, "highest_NQR_line_MHz": 0.174}, "H7": {"Vzz_1e21_V_per_m2": 2.76, "asymmetry": 0.02, "isotope": "2H", "quadrupole_coupling_size_MHz": 0.191, "highest_NQR_line_MHz": 0.144}, "H8": {"Vzz_1e21_V_per_m2": 2.67, "asymmetry": 0.04, "isotope": "2H", "quadrupole_coupling_size_MHz": 0.185, "highest_NQR_line_MHz": 0.141}, "H9": {"Vzz_1e21_V_per_m2": 3.14, "asymmetry": 0.16, "isotope": "2H", "quadrupole_coupling_size_MHz": 0.217, "highest_NQR_line_MHz": 0.171}, "H10": {"Vzz_1e21_V_per_m2": 3.41, "asymmetry": 0.18, "isotope": "2H", "quadrupole_coupling_size_MHz": 0.236, "highest_NQR_line_MHz": 0.187}, "H11": {"Vzz_1e21_V_per_m2": 3.59, "asymmetry": 0.16, "isotope": "2H", "quadrupole_coupling_size_MHz": 0.248, "highest_NQR_line_MHz": 0.196}, "H12": {"Vzz_1e21_V_per_m2": 2.76, "asymmetry": 0.09, "isotope": "2H", "quadrupole_coupling_size_MHz": 0.191, "highest_NQR_line_MHz": 0.147}, "O1": {"Vzz_1e21_V_per_m2": -16.7, "asymmetry": 0.94, "isotope": "17O", "quadrupole_coupling_size_MHz": 10.4, "highest_NQR_line_MHz": 2.77}, "O2": {"Vzz_1e21_V_per_m2": -17.7, "asymmetry": 0.98, "isotope": "17O", "quadrupole_coupling_size_MHz": 11.0, "highest_NQR_line_MHz": 2.92}, "O3": {"Vzz_1e21_V_per_m2": -16.6, "asymmetry": 0.97, "isotope": "17O", "quadrupole_coupling_size_MHz": 10.3, "highest_NQR_line_MHz": 2.74}, "N1": {"Vzz_1e21_V_per_m2": -8.03, "asymmetry": 0.5, "isotope": "14N", "quadrupole_coupling_size_MHz": 3.97, "highest_NQR_line_MHz": 3.47}, "N2": {"Vzz_1e21_V_per_m2": -9.05, "asymmetry": 0.84, "isotope": "14N", "quadrupole_coupling_size_MHz": 4.47, "highest_NQR_line_MHz": 4.29}, "N3": {"Vzz_1e21_V_per_m2": -6.37, "asymmetry": 0.43, "isotope": "14N", "quadrupole_coupling_size_MHz": 3.15, "highest_NQR_line_MHz": 2.7}, "N4": {"Vzz_1e21_V_per_m2": -6.82, "asymmetry": 0.34, "isotope": "14N", "quadrupole_coupling_size_MHz": 3.37, "highest_NQR_line_MHz": 2.82}, "N5": {"Vzz_1e21_V_per_m2": -6.83, "asymmetry": 0.44, "isotope": "14N", "quadrupole_coupling_size_MHz": 3.38, "highest_NQR_line_MHz": 2.91}, "I": {"Vzz_1e21_V_per_m2": 117, "asymmetry": 0.04, "Vzz_axis": "towards a neighbouring C", "isotope": "127I", "quadrupole_coupling_size_MHz": 1944, "highest_NQR_line_MHz": 583}}}, "structure": {"cell": {"a": 9.127, "b": 7.032, "c": 9.678, "beta": 110.14}, "sites": [["C", "2a", 0.0213, 0, 0.1892], ["C", "2a", 0.0274, 0.5664, 0.3086], ["C", "2a", 0.1157, 0.0613, 0.3447], ["C", "2a", 0.1392, 0.7246, 0.307], ["C", "2a", 0.1595, 0.873, 0.4296], ["C", "2a", 0.2651, 0.4453, 0.9538], ["C", "2a", 0.3413, 0.4376, 0.7592], ["C", "2a", 0.3985, 0.4237, 0.9146], ["C", "2a", 0.4052, 0.4187, 0.1906], ["C", "2a", 0.456, 0.9097, 0.9694], ["H", "2a", 0.0254, 0.096, 0.1022], ["H", "2a", 0.0542, 0.1595, 0.3921], ["H", "2a", 0.0855, 0.1248, 0.6955], ["H", "2a", 0.0784, 0.4919, 0.4143], ["H", "2a", 0.0794, 0.8417, 0.4886], ["H", "2a", 0.0883, 0.4404, 0.1532], ["H", "2a", 0.2224, 0.129, 0.3425], ["H", "2a", 0.2527, 0.663, 0.3188], ["H", "2a", 0.2148, 0.9006, 0.9078], ["H", "2a", 0.3228, 0.8878, 0.6319], ["H", "2a", 0.3161, 0.8973, 0.0942], ["H", "2a", 0.4121, 0.4109, 0.3047], ["O", "2a", -0.001, 0.4394, 0.1884], ["O", "2a", 0.0887, 0.8256, 0.1687], ["O", "2a", 0.315, 0.8714, 0.529], ["N", "2a", 0.1432, 0.4751, 0.8279], ["N", "2a", 0.1899, 0.4679, 0.7078], ["N", "2a", 0.2627, 0.4387, 0.0918], ["N", "2a", 0.32, 0.901, 0.9912], ["N", "2a", 0.4576, 0.9076, 0.8302], ["I", "2a", 0.4686, 0.4101, 0.6201]], "relaxed_in": "r²SCAN+rVV10", "starting_structure": "a measured one from the Crystallography Open Database"}, "ground_state": {"method": "r²SCAN+rVV10", "program": "dft", "energy_above_hull_meV_per_atom": 267, "magnetic_order": "none"}, "notes_on_the_results": {"notes": ["Among the atoms of I, Vzz lies along 2 different directions.", "By Löwdin's projections, I's p orbital along the axis of Vzz holds 1.02 electrons, and the two across it 1.92 each on average. These counts move charge from anions to cations, so they compare only between sites with like neighbours, and to about 0.03 electron. In our tests such counts followed large changes of a gradient, but not always those of about 10%.", "Where the asymmetry is near 1, Vzz's sign and axis say little.", "The remaining notes are on the crystal's structure and ground state.", "Its volume ends 6% smaller than in the measured structure from which it began. The calculation leaves out thermal and zero-point expansion."]}, "run_times": {"this_property": ["r²SCAN+rVV10 single point with electric field gradients (62 atoms, 72 k-points): 52 s on 16 vCPUs (Intel Xeon).", "r²SCAN+rVV10 single point (62 atoms, 72 k-points): 69 s on 16 vCPUs (Intel Xeon).", "Together these used 32 vCPU-minutes."]}}